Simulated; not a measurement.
{"material": "amorphous GaLaO₃ on GaN", "family": "amorphous insulators on GaN and silicon carbide", "design": {"channel": "GaN", "host": "Ga", "guest": "La", "share": 0.5, "nitrogen": 0}, "what": "one cell of amorphous GaLaO₃", "formula": "Ga21La21O63", "method": "Quenched from the melt with the learned potential PET-MAD, which also gave the vibrations, and relaxed with its cell in r²SCAN (our DFT code). The gap with vibrations is from one snapshot, so its difference from the gap at rest is noisy. A gap is at Γ. It passes over one filled level for every 20 anions, and up to as many empty ones that are spread over fewer than ten atoms. The optical permittivity is from r²SCAN in VASP.", "check_against_measurements": {"summary": "Barriers for holes were compared with 18 photoemission values from three groups, mostly of simple oxides on GaN. A change of insulator within one group's values was 0.63 eV off, against 1.03 eV for predicting no change, but among the metal oxides alone it was hardly better than predicting no change. Barriers for electrons failed the same check (1.6 eV off, no better than no change), and oxynitrides, the interface's own dipole and the other properties are unchecked.", "properties": {"barrier for holes": {"bar": "missed, with an error in a change of 0.63 eV, where 0.5 was allowed and predicting no change gives 1.03", "least_change_taken_as_resolved": "0.65 eV"}}, "failed": {"barrier for electrons": "an error in a change of 1.63 eV, against a bar of 0.50 and 1.60 for predicting no change"}}, "known_limit": "Against 12 measured cases on GaN and SiC, ten of this method's conduction edges were within about 0.8 eV, as often high as low. MgO's was about 3 eV too low, and that of an oxide of Al and Ti 1.5 eV too high. So a change in the barrier for electrons between insulators was no better than predicting none.", "caveats": ["By our own rule, a cell is partly crystallised if its cations' strongest Bragg peak is over half a perfect crystal's. Glassy ones have 0.15 to 0.4 of it, and some lie between.", "The hybrid's gaps of these glasses can miss those of real films by about 2 eV either way. Silica's is 9.9 eV against a measured 8.9 (Afanas'ev and Stesmans, 2000), and MgO's barriers on GaN are 2.3 eV for holes and 0.1 for electrons, against a measured 1.2 and 2.8 (Supardan and colleagues, 2019)."], "quench_ps": 14.1, "partly_crystallised": false, "density_g_cm3": 5.559, "optical_permittivity_zz": 3.654, "gap_ev": {"r2scan": 3.701, "hse06": 4.748, "dielectric_dependent_pbe0": 5.705, "dielectric_dependent_pbe0_with_vibrations": 5.569}, "cations": {"Ga": {"anions_around": 4.19, "median_bond_angstrom": 1.863}, "La": {"anions_around": 6.81, "median_bond_angstrom": 2.505}}, "largest_force_left_ev_angstrom": 0.05, "structure_from_learned_potential": {"lattice_angstrom": [[11.704, 0.0, 0.0], [0.0, 11.704, 0.0], [0.0, 0.0, 11.704]], "sites_fractional": [["O", 0.4916, 0.4394, 0.4252], ["Ga", 0.3903, 0.8756, 0.364], ["Ga", 0.1114, 0.6001, 0.045], ["La", 0.8181, 0.398, 0.6615], ["Ga", 0.3746, 0.6295, 0.7237], ["O", 0.6495, 0.3014, 0.5938], ["O", 0.5059, 0.5876, 0.6399], ["Ga", 0.4806, 0.1031, 0.4458], ["O", 0.133, 0.4568, 0.9833], ["O", 0.2283, 0.3618, 0.2646], ["Ga", 0.3704, 0.5835, 0.1077], ["O", 0.4152, 0.8536, 0.5262], ["O", 0.8292, 0.0613, 0.3822], ["Ga", 0.9698, 0.4785, 0.4078], ["O", 0.0331, 0.1612, 0.2802], ["O", 0.0167, 0.8935, 0.2604], ["O", 0.5081, 0.6542, 0.0752], ["O", 0.9721, 0.4441, 0.5563], ["O", 0.4213, 0.1506, 0.5913], ["Ga", 0.0225, 0.3743, 0.8971], ["O", 0.6274, 0.7338, 0.5073], ["O", 0.1255, 0.539, 0.4232], ["Ga", 0.7422, 0.9294, 0.7687], ["O", 0.2721, 0.133, 0.8708], ["O", 0.6782, 0.0767, 0.7853], ["O", 0.0439, 0.7945, 0.5555], ["O", 0.4717, 0.2899, 0.8218], ["La", 0.6542, 0.0548, 0.2315], ["O", 0.8118, 0.7083, 0.6599], ["O", 0.4436, 0.9483, 0.9313], ["O", 0.6912, 0.4214, 0.1453], ["La", 0.0702, 0.3146, 0.1568], ["La", 0.2211, 0.8706, 0.6107], ["La", 0.569, 0.7867, 0.919], ["O", 0.775, 0.8394, 0.8918], ["O", 0.7937, 0.2058, 0.1993], ["O", 0.6928, 0.6648, 0.2633], ["O", 0.1718, 0.0851, 0.5932], ["La", 0.1793, 0.0242, 0.2557], ["O", 0.234, 0.8625, 0.3825], ["Ga", 0.754, 0.6771, 0.4115], ["La", 0.7573, 0.1247, 0.5696], ["O", 0.8719, 0.068, 0.944], ["O", 0.0665, 0.2269, 0.9658], ["O", 0.2709, 0.3397, 0.563], ["O", 0.5667, 0.2064, 0.3563], ["La", 0.469, 0.1001, 0.7957], ["Ga", 0.5666, 0.8684, 0.5667], ["O", 0.9506, 0.4765, 0.8019], ["La", 0.4293, 0.6224, 0.4474], ["La", 0.6022, 0.4618, 0.9648], ["Ga", 0.2008, 0.5074, 0.2894], ["O", 0.4742, 0.9971, 0.3229], ["O", 0.7171, 0.2828, 0.9431], ["La", 0.6713, 0.3786, 0.3772], ["La", 0.0728, 0.1206, 0.7616], ["O", 0.8286, 0.2735, 0.4582], ["Ga", 0.4488, 0.9833, 0.0896], ["O", 0.5041, 0.1272, 0.1122], ["O", 0.6016, 0.0125, 0.5171], ["La", 0.8586, 0.6468, 0.8489], ["La", 0.2939, 0.3467, 0.9012], ["O", 0.2453, 0.1826, 0.126], ["O", 0.3202, 0.1491, 0.3844], ["O", 0.603, 0.8618, 0.721], ["La", 0.0714, 0.735, 0.3661], ["Ga", 0.2708, 0.188, 0.53], ["O", 0.8406, 0.8174, 0.4326], ["O", 0.8759, 0.2128, 0.7368], ["Ga", 0.7873, 0.3085, 0.0828], ["O", 0.7927, 0.9123, 0.1899], ["O", 0.7268, 0.5395, 0.5033], ["Ga", 0.1812, 0.1192, 0.9987], ["Ga", 0.7871, 0.1667, 0.8618], ["La", 0.9197, 0.9136, 0.0388], ["Ga", 0.6664, 0.6246, 0.6311], ["Ga", 0.893, 0.8196, 0.5857], ["Ga", 0.5743, 0.7427, 0.1937], ["O", 0.3278, 0.485, 0.7654], ["O", 0.2741, 0.6576, 0.6032], ["O", 0.0811, 0.567, 0.1978], ["La", 0.1508, 0.4752, 0.6377], ["Ga", 0.8753, 0.9266, 0.3209], ["O", 0.9875, 0.6923, 0.0116], ["O", 0.3305, 0.5863, 0.2615], ["La", 0.255, 0.8528, 0.9464], ["O", 0.8563, 0.9532, 0.6611], ["O", 0.1564, 0.9205, 0.7859], ["O", 0.6943, 0.5376, 0.7667], ["O", 0.7302, 0.6117, 0.9951], ["Ga", 0.8928, 0.2073, 0.3301], ["O", 0.3153, 0.9235, 0.138], ["O", 0.1251, 0.3219, 0.7736], ["O", 0.4085, 0.4359, 0.0582], ["O", 0.5754, 0.8806, 0.113], ["La", 0.3988, 0.2709, 0.2287], ["O", 0.1121, 0.985, 0.0378], ["O", 0.8988, 0.6136, 0.3575], ["La", 0.8462, 0.5654, 0.155], ["La", 0.4693, 0.3699, 0.6277], ["O", 0.9134, 0.3948, 0.0366], ["O", 0.9247, 0.3884, 0.2882], ["O", 0.4723, 0.7563, 0.3093], ["O", 0.3923, 0.7401, 0.8286], ["O", 0.2538, 0.6638, 0.0342]]}, "structure_after_r2scan": {"lattice_angstrom": [[11.766, 0.22, 0.147], [0.22, 11.882, -0.035], [0.147, -0.035, 11.521]], "sites_fractional": [["O", 0.4888, 0.4383, 0.418], ["Ga", 0.3921, 0.8786, 0.3699], ["Ga", 0.1113, 0.602, 0.0428], ["La", 0.8181, 0.3963, 0.6581], ["Ga", 0.3717, 0.6238, 0.7269], ["O", 0.6495, 0.3038, 0.5947], ["O", 0.5049, 0.5773, 0.6411], ["Ga", 0.4825, 0.0984, 0.4487], ["O", 0.1331, 0.4593, 0.9816], ["O", 0.2309, 0.3647, 0.2626], ["Ga", 0.3681, 0.5877, 0.1084], ["O", 0.4124, 0.8623, 0.5355], ["O", 0.8272, 0.0558, 0.3773], ["Ga", 0.9652, 0.492, 0.406], ["O", 0.0343, 0.168, 0.2825], ["O", 0.0202, 0.8916, 0.2623], ["O", 0.506, 0.6538, 0.0777], ["O", 0.9703, 0.4402, 0.5508], ["O", 0.4191, 0.1514, 0.5942], ["Ga", 0.0235, 0.3789, 0.8988], ["O", 0.6203, 0.7314, 0.5131], ["O", 0.1225, 0.5407, 0.4258], ["Ga", 0.7421, 0.9318, 0.7707], ["O", 0.275, 0.1309, 0.8733], ["O", 0.6799, 0.0785, 0.7929], ["O", 0.0383, 0.7979, 0.5448], ["O", 0.4682, 0.2836, 0.8176], ["La", 0.6569, 0.0537, 0.2267], ["O", 0.8116, 0.7034, 0.6514], ["O", 0.4455, 0.9445, 0.9331], ["O", 0.692, 0.4233, 0.147], ["La", 0.0694, 0.3217, 0.1638], ["La", 0.2127, 0.8686, 0.6122], ["La", 0.5737, 0.7825, 0.9184], ["O", 0.7781, 0.841, 0.8922], ["O", 0.7965, 0.206, 0.195], ["O", 0.6934, 0.6681, 0.2625], ["O", 0.1714, 0.0813, 0.5978], ["La", 0.1776, 0.0251, 0.2605], ["O", 0.2366, 0.8676, 0.3865], ["Ga", 0.7515, 0.6809, 0.4123], ["La", 0.7527, 0.1244, 0.5685], ["O", 0.8975, 0.0611, 0.9094], ["O", 0.0678, 0.2302, 0.9746], ["O", 0.2654, 0.3349, 0.5613], ["O", 0.5679, 0.2013, 0.3597], ["La", 0.4694, 0.0952, 0.794], ["Ga", 0.5642, 0.8694, 0.5721], ["O", 0.9553, 0.4798, 0.7966], ["La", 0.4283, 0.6208, 0.4503], ["La", 0.6044, 0.4672, 0.9699], ["Ga", 0.2018, 0.5084, 0.2909], ["O", 0.4847, 0.99, 0.3279], ["O", 0.7268, 0.2814, 0.9432], ["La", 0.6734, 0.3769, 0.3722], ["La", 0.0676, 0.1215, 0.7706], ["O", 0.8266, 0.2694, 0.4531], ["Ga", 0.4513, 0.98, 0.0933], ["O", 0.505, 0.1212, 0.1134], ["O", 0.6001, 0.0123, 0.528], ["La", 0.8568, 0.6469, 0.844], ["La", 0.2956, 0.3448, 0.9028], ["O", 0.247, 0.1824, 0.1316], ["O", 0.3209, 0.1433, 0.3864], ["O", 0.603, 0.8681, 0.7276], ["La", 0.0878, 0.7347, 0.358], ["Ga", 0.2681, 0.1834, 0.5364], ["O", 0.8177, 0.8264, 0.4305], ["O", 0.8735, 0.213, 0.7254], ["Ga", 0.7931, 0.3132, 0.0826], ["O", 0.8031, 0.9185, 0.1759], ["O", 0.7259, 0.5381, 0.4958], ["Ga", 0.1839, 0.1216, 0.0042], ["Ga", 0.793, 0.1645, 0.8569], ["La", 0.9326, 0.9113, 0.0248], ["Ga", 0.6627, 0.6197, 0.629], ["Ga", 0.8858, 0.8173, 0.5769], ["Ga", 0.5716, 0.7412, 0.195], ["O", 0.3212, 0.4823, 0.7634], ["O", 0.2736, 0.6592, 0.6054], ["O", 0.082, 0.5672, 0.1977], ["La", 0.144, 0.4709, 0.6383], ["Ga", 0.874, 0.9191, 0.3155], ["O", 0.985, 0.6917, 0.0082], ["O", 0.3212, 0.5963, 0.2647], ["La", 0.2624, 0.8532, 0.951], ["O", 0.8488, 0.9504, 0.6542], ["O", 0.1538, 0.9138, 0.7962], ["O", 0.6957, 0.5412, 0.767], ["O", 0.7272, 0.6144, 0.9941], ["Ga", 0.8887, 0.1932, 0.3279], ["O", 0.3203, 0.9237, 0.1466], ["O", 0.1225, 0.3181, 0.7756], ["O", 0.4094, 0.4426, 0.0542], ["O", 0.5783, 0.8767, 0.1153], ["La", 0.3982, 0.2638, 0.2356], ["O", 0.1171, 0.99, 0.0445], ["O", 0.9029, 0.6311, 0.3606], ["La", 0.8483, 0.5712, 0.156], ["La", 0.4646, 0.3645, 0.6236], ["O", 0.9148, 0.399, 0.0341], ["O", 0.9144, 0.4093, 0.2838], ["O", 0.4691, 0.7541, 0.3138], ["O", 0.3989, 0.731, 0.8333], ["O", 0.2499, 0.6675, 0.0353]]}, "run_times": ["r²SCAN and HSE06 on the channel's crystal in our DFT code (4 atoms): 11 s on 16 vCPUs (Intel Xeon).", "melt, quench and vibrations of the glass with PET-MAD, 6 runs (105 atoms): 1,977 to 2,139 s each on 4 vCPUs (AMD EPYC).", "r²SCAN relaxation of the glass in our DFT code, 6 runs (105 atoms): 121 to 1,697 s each on 16 vCPUs (AMD EPYC).", "levels of the glass in our DFT code, once with HSE06 and twice with dielectric-dependent PBE0, 6 runs (105 atoms): 342 to 593 s each on 16 vCPUs (AMD EPYC, Intel Xeon).", "melt and quench of the insulator on the channel with PET-MAD, 10 runs (287 atoms): 751 to 4,426 s each on 16 vCPUs (AMD EPYC, Intel Xeon).", "r²SCAN relaxation of the stack in our DFT code, 10 runs (377 atoms): 345 to 1,064 s each on 16 vCPUs (AMD EPYC, Intel Xeon)."]}